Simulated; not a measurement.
{"formula": "Hf(SeO4)2", "space_group": "P-3m1", "property": "lattice thermal conductivity", "of": {"temperature_K": 300}, "method": {"name": "harmonic phonons by finite displacements in r²SCAN+rVV10", "program": "Our DFT code for the forces and phonopy 4.13 for the interpolation, with our own scripts for the force constants and sums", "known_error": "In our tests of r²SCAN, 11 of 136 crystals with a measured structure had an imaginary mode, and in 7 crystals whose lowest mode was at 20i to 73i cm⁻¹, VASP's lay within 9 cm⁻¹ of it."}, "notes": ["The values leave out spin–orbit coupling.", "The remaining notes are on the crystal's structure and ground state.", "The gap in r²SCAN+rVV10 is typically 20 to 30% too narrow, by our tests."], "caution": "Some of these results are doubtful; see the notes after them.", "structure": {"cell": {"a": 5.508, "c": 6.041}, "sites": [["Hf", "1a", 0, 0, 0], ["Se", "2d", "1/3", "2/3", 0.3022], ["O", "2d", "1/3", "2/3", 0.5655], ["O", "6i", 0.1741, 0.8259, 0.1965]], "relaxed_in": "r²SCAN+rVV10", "starting_structure": "a calculated one from the Alexandria database"}, "values": {"conductivity_W_per_m_K": null}, "ground_state": {"method": "r²SCAN+rVV10", "program": "our DFT code", "energy_above_hull_meV_per_atom": 31, "magnetic_order": "none"}, "notes_on_the_results": {"notes": ["No conductivity was calculated, since the Boltzmann equation needs every phonon to be real.", "There are imaginary modes at 4 of the 4 wavevectors that were calculated. The lowest calculated mode is 50i cm⁻¹ at Γ. It has 91% of its kinetic energy on O. O moves furthest. So the crystal would distort at 0 K, unless zero-point motion prevents it. Heat can make such a structure stable, which harmonic phonons can't show."]}, "run_times": {"this_property": ["Our DFT code, r²SCAN+rVV10 single point, 11 runs (11 atoms, 4×4×4 k-mesh): 9 to 19 s each on 4 vCPUs (Intel Xeon), summing to 2.8 min.", "Our DFT code, r²SCAN+rVV10 single point, 27 runs (22 atoms, 32 k-points): 6 to 20 s each on 16 vCPUs, summing to 5.0 min.", "Our DFT code, r²SCAN DFPT permittivity and Born charges with their ground state (11 atoms, 4×4×4 k-mesh, further k-points of its own for the field's response): 13 s on 16 vCPUs (Intel Xeon).", "phonopy, phonon spectrum and thermal properties from given force constants (11 atoms): 4 s on 4 vCPUs (AMD EPYC).", "phonopy, phonon density of states from given force constants (11 atoms): 3 s on 4 vCPUs (AMD EPYC).", "Together these used 96 vCPU-minutes."]}}